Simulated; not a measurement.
{"formula": "Sr3Ce2ZrN6", "space_group": "C2/m", "property": "refractive index and optical absorption", "method": {"name": "r²SCAN by independent particles, moved to HSE06's gap, without excitons, local fields, phonons or spin–orbit coupling", "program": "dft", "known_error": "In our tests on 54 crystals with direct gaps over 1.2 eV, it missed the refractive index measured below the gap by 3% on average, while Abbe numbers were about a quarter too high, and absorption near the edge was often only half the measured."}, "notes": ["r²SCAN misplaces the f levels of Ce, so the transitions from or to them are unreliable.", "The onsets share the error of HSE06's gap. In our three tests on gaps that end in an empty f level, HSE06 without spin–orbit coupling lay 0 to 1.1 eV above the measured optical gap.", "Coordinates of k are in the reciprocal axes of the conventional cell.", "The remaining notes are on the crystal's structure and ground state.", "The gap in r²SCAN is typically 20 to 30% too narrow, by our tests."], "caution": "Some of these results are doubtful; see the notes after them.", "structure": {"cell": {"a": 6.145, "b": 10.646, "c": 6.297, "beta": 108.96}, "sites": [["Sr", "2a", 0, 0, 0], ["Sr", "4g", 0, 0.3362, 0], ["Ce", "4h", 0, 0.1669, 0.5], ["Zr", "2d", 0, 0.5, 0.5], ["N", "4i", 0.249, 0, 0.7042], ["N", "8j", 0.2277, 0.3405, 0.7048]], "relaxed_in": "r²SCAN", "starting_structure": "a calculated one from the Alexandria database"}, "values": {"refractive_index_at_long_wavelengths": 2.79, "electronic_permittivity": 7.81, "refractive_index_at_589_nm": 3.47, "refractive_index_at_589_nm_by_polarisation": {"nearly perpendicular to the ab plane": 3.29, "along b": 3.54, "at 3° from a": 3.59}, "birefringence_at_long_wavelengths": 0.242, "birefringence_at_589_nm": 0.299, "abbe_number": null, "onset_of_direct_absorption_at_1_per_μm_eV": 1.89, "onset_above_band_gap_eV": 0.02, "onset_of_direct_absorption_at_10_per_μm_eV": 2.19, "direct_absorption_at_589_nm_per_μm": 6.0, "efficiency_of_an_ideal_solar_cell_0.5_μm_thick_by_direct_absorption_percent": 24.8}, "ground_state": {"method": "r²SCAN", "program": "dft", "energy_above_hull_meV_per_atom": 9, "magnetic_order": "none"}, "notes_on_the_results": {"notes": ["Every transition is moved up by 0.59 eV, which makes the least direct gap 1.87 eV, as in HSE06. That is also its band gap.", "The transition across r²SCAN's least direct gap, at the zone-boundary point k = (0, 1, 0), is weak: its Kane energy 2|p|²/m is 0.62 eV, as a mean over polarisations. No transition at that point up to 3.0 eV higher has a mean Kane energy of 1 eV.", "Some polarisation reaches 1 per μm at 1.87 eV, and at 2.12 eV all of them do, a spread of 0.25 eV. The first polarisation lies along b and the last nearly perpendicular to the ab plane, 90° apart.", "Up to 9 eV, the mean ε₂, smoothed by 0.1 eV, has a peak of 7.4 at 3.2 eV.", "Light of 589 nm lies above the direct gap, so the index there is the real part of a complex one, which we haven't tested and which can change fast with the wavelength. The mean index rises by 0.0048 from 656 to 486 nm, for an Abbe number of 511.6, which doesn't count, since the crystal absorbs at or near those wavelengths.", "Sunlight (AM1.5G) offers 17.7 mA/cm² above the band gap of 1.87 eV, of which a film 500 nm thick on a mirror, with no reflection at its front, absorbs 17.2. With only the radiative loss of a perfect absorber with that gap, a film's efficiency would be 24.8%.", "Spin–orbit coupling, which is left out, narrows the band gap by 0.05 eV, and may move the onsets by as much."]}, "run_times": {"this_property": ["HSE06 single point with band energies (12 atoms, 100 k-points, bands at 8 k-points): 2.5 min on 16 vCPUs (Intel Xeon).", "r²SCAN single point with independent-particle optics (12 atoms, 100 k-points, 133 bands, k·p interpolation between the k-points): 84 s on 4 vCPUs (Intel Xeon).", "r²SCAN single point with independent-particle optics (12 atoms, 100 k-points, 1 k-point for the optics, 61 empty bands): 35 s on 4 vCPUs (Intel Xeon).", "Together these used 48 vCPU-minutes."]}}